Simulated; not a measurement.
{"formula": "Li8Mn2Pd2O11", "space_group": "P1", "property": "orbital make-up of the electronic states", "method": {"name": "r²SCAN+U (U = 1.7 eV on Mn), with Löwdin's projections of the states", "program": "our DFT code", "known_error": "In our tests on eleven compounds of Cr to Ni, VASP's U, which acts on other orbitals than our DFT code's, gave the d states 1 to 9 points more of the valence edge, in one made the lowest empty state another band's, and moved the d states' centre up by up to 0.4 eV and the anion's p down by up to 0.6 in the five where those were compared, while another choice of orbitals often changes a share by 10 to 60% of itself."}, "notes": ["Our DFT code projects the states on free atoms' orbitals, made orthogonal by Löwdin's method, and our own script averages over energy, so counts and shares are approximate.", "A shell's centre is the mean energy of the middle 80% of its filled states, over all its element's atoms, and its marks are the means around their 10% and 90% points. Its count includes its share of the bonds, so a formally empty shell has one too.", "What a shell has below the lowest energy that is counted, as in the 2s bands of N, O and F, is left out, so its count can be short.", "Energies are from the valence-band top, and states are counted down to −12 eV. A shell may have gaps between its marks, so its centre is a mean and needn't be a level. Weight in a distant band can pull a mark far out, and the centre too.", "The U lowers the filled states of the shell that it acts on and raises the empty ones, so these figures depend on its size.", "The shares of the highest filled and the lowest empty state are means over any states that are degenerate with them. Those within 0.3 eV can differ, since a flatter band nearby can outweigh that state.", "The rest of the states lies in shells that aren't named, such as most elements' outer s, or in no orbital, as between the atoms. Most metals' empty p shells aren't projected on, so their neighbours' counts and shares take in part of that weight.", "The remaining notes are on the crystal's structure and ground state.", "In our tests on oxides, the gap in r²SCAN with a U missed measured ones by 0.5 eV on average, and was about as often too wide as too narrow.", "r²SCAN+U can choose the wrong magnetic order, or give one to a crystal that really has none."], "caution": "The crystal's structure or ground state is in some doubt; see the notes after the results.", "structure": {"cell": {"a": 5.016, "b": 5.025, "c": 8.669, "alpha": 73.3, "beta": 83.72, "gamma": 80.74}, "sites": [["Li", "1a", 0, 0, 0], ["Li", "1a", 0.0043, 0.6663, 0.3467], ["Li", "1a", 0.0472, 0.3061, 0.6789], ["Li", "1a", 0.2575, 0.0739, 0.4259], ["Li", "1a", 0.4722, 0.5111, 0.4887], ["Li", "1a", 0.4962, 0.1219, 0.8588], ["Li", "1a", 0.5047, 0.8279, 0.1761], ["Li", "1a", 0.7704, 0.5928, 0.9361], ["Mn", "1a", 0.2627, 0.4092, 0.0913], ["Mn", "1a", 0.7522, 0.9382, 0.5941], ["Pd", "1a", 0.2858, 0.7308, 0.7551], ["Pd", "1a", 0.7582, 0.2438, 0.2598], ["O", "1a", 0.0968, 0.7071, 0.5647], ["O", "1a", 0.1306, 0.0652, 0.2097], ["O", "1a", 0.1578, 0.371, 0.8945], ["O", "1a", 0.384, 0.7504, 0.9709], ["O", "1a", 0.3848, 0.4501, 0.2853], ["O", "1a", 0.4003, 0.1039, 0.6317], ["O", "1a", 0.6156, 0.2098, 0.0603], ["O", "1a", 0.6431, 0.8771, 0.3982], ["O", "1a", 0.8466, 0.9745, 0.7851], ["O", "1a", 0.8669, 0.2755, 0.4692], ["O", "1a", 0.9117, 0.5958, 0.1367]], "relaxed_in": "r²SCAN+U (U = 1.7 eV on Mn)", "starting_structure": "a calculated one from the Open Quantum Materials Database"}, "values": {"filled_shells": {"Mn 3d": {"electrons_per_atom": 4.8, "centre_eV": -4.38, "lower_mark_eV": -6.4, "upper_mark_eV": -1.7}, "Pd 4d": {"electrons_per_atom": 8.2, "centre_eV": -3.56, "lower_mark_eV": -6.3, "upper_mark_eV": -0.7}, "O 2p": {"electrons_per_atom": 5.1, "centre_eV": -3.33, "lower_mark_eV": -5.9, "upper_mark_eV": -1.2}}, "shares_within_0.3_eV_of_the_valence_band_top_percent": {"O 2p": 55, "Pd 4d": 31, "Mn 3d": 6, "the rest": 8}, "shares_within_0.3_eV_of_the_conduction_band_bottom_percent": {"O 2p": 42, "Mn 3d": 33, "Pd 4d": 18, "the rest": 6}, "shares_of_the_highest_filled_state_percent": {"O 2p": 55, "Pd 4d": 30, "Mn 3d": 7, "the rest": 8}, "shares_of_the_lowest_empty_state_percent": {"O 2p": 39, "Mn 3d": 34, "Pd 4d": 20, "the rest": 7}, "other_spins_edge_below_the_valence_band_top_eV": 0.15, "other_spins_edge_above_the_conduction_band_bottom_eV": 0.69, "top_and_bottom_have_opposite_spins": false}, "ground_state": {"method": "r²SCAN+U", "program": "our DFT code", "energy_above_hull_meV_per_atom": 64, "magnetic_order": "ferromagnetic", "kind_of_order_is_decided_in_this_method": false}, "notes_on_the_results": {"notes": ["The remaining notes are on the crystal's structure and ground state.", "The magnetic order is undecided, since the lowest states are too close to rank with confidence.", "The gap depends on the order: in r²SCAN+U and on the same k-points, another state, with opposed spins and no net moment, has a gap that is 0.12 eV wider."]}, "run_times": {"this_property": ["Our DFT code, r²SCAN+U single point with density of states (23 atoms, 144 k-points, 924-point k-mesh for the density of states, spin-polarised): 8.4 min on 16 vCPUs (Intel Xeon)."]}}